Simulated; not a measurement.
{"formula": "SrMg2SnGe", "space_group": "I4mm", "property": "orbital make-up of the electronic states", "method": {"name": "r²SCAN, with Löwdin's projections of the states", "program": "our DFT code", "known_error": "In our tests on 61 crystals, our DFT code and VASP agreed within 0.05 eV on a centre and 1 point on a share nine times in ten, but another choice of orbitals often changes a share by 10 to 60% of itself, and typically moves a centre by 0.1 eV, or by 0.3 for an early metal's d and 0.7 for a metal's p."}, "notes": ["Our DFT code projects the states on free atoms' orbitals, made orthogonal by Löwdin's method, and our own script averages over energy, so counts and shares are approximate.", "A shell's centre is the mean energy of the middle 80% of its filled states, over all its element's atoms, and its marks are the means around their 10% and 90% points. Its count includes its share of the bonds, so a formally empty shell has one too.", "Energies are from the Fermi level, and states are counted down to −17 eV. A shell may have gaps between its marks, so its centre is a mean and needn't be a level. Weight in a distant band can pull a mark far out, and the centre too.", "Densities of states are of both spins, and are converged to about 5%, except beside narrow peaks and in dips. Those at the Fermi level are averaged over about 0.1 eV, so beside a steep edge they take in its tail.", "The rest of the states lies in shells that aren't named, such as most elements' outer s, or in no orbital, as between the atoms. Most metals' empty p shells aren't projected on, so their neighbours' counts and shares take in part of that weight.", "The empty d shell of Sr is projected on for the shares, and not for the counts.", "The d shell of Sr is wide enough to take in part of the neighbours' states, so its weight at the Fermi level can be too high.", "These states are calculated without spin–orbit coupling, which would split Sn 5p."], "structure": {"cell": {"a": 4.65, "c": 11.895}, "sites": [["Sr", "2a", 0, 0, 0], ["Mg", "4b", 0, 0.5, 0.2437], ["Sn", "2a", 0, 0, 0.3884], ["Ge", "2a", 0, 0, 0.6188]], "relaxed_in": "r²SCAN", "starting_structure": "a calculated one from the Open Quantum Materials Database"}, "values": {"filled_shells": {"Sn 5s": {"electrons_per_atom": 1.6, "centre_eV": -7.76, "lower_mark_eV": -9.5, "upper_mark_eV": -4.1}, "Sn 5p": {"electrons_per_atom": 4.0, "centre_eV": -2.47, "lower_mark_eV": -5.0, "upper_mark_eV": -0.8}, "Ge 4s": {"electrons_per_atom": 1.7, "centre_eV": -8.82, "lower_mark_eV": -9.8, "upper_mark_eV": -4.9}, "Ge 4p": {"electrons_per_atom": 4.0, "centre_eV": -2.63, "lower_mark_eV": -4.8, "upper_mark_eV": -1.1}}, "states_at_the_fermi_level_per_eV_per_atom": 0.24, "mean_states_per_eV_per_atom_in_ranges_from_the_fermi_level": {"−1.5 to 0 eV": 0.28, "−0.3 to 0 eV": 0.22, "0 to 0.3 eV": 0.36, "0 to 1.5 eV": 0.33}, "shares_at_the_fermi_level_percent": {"Sn 5p": 28, "Ge 4p": 23, "Sr 4d": 21, "Sn 5s": 4, "Ge 4s": 4, "the rest": 21}, "states_at_the_fermi_level_per_eV_per_atom_of_its_element": {"Sr 4d": 0.26, "Sn 5s": 0.044, "Sn 5p": 0.34, "Ge 4s": 0.043, "Ge 4p": 0.28}}, "ground_state": {"method": "r²SCAN", "program": "our DFT code", "energy_above_hull_meV_per_atom": 23, "magnetic_order": "none"}, "notes_on_the_results": {"notes": ["Within 1.5 eV of the Fermi level the density of states, per eV and atom and averaged over about 0.1 eV, is highest (0.50) at +0.30 eV. It stays above half of that from +0.03 to +0.93 eV. Within 1.5 eV of the Fermi level it is lowest (0.21) at −0.15 eV."]}, "run_times": {"this_property": ["Our DFT code, r²SCAN single point with density of states, 2 runs (5 atoms, 8×8×8 k-mesh, 15×15×15 k-mesh for the density of states): 49 to 50 s each on 4 vCPUs (AMD EPYC).", "Of these, the runs added for the analysis of the shells (methods run: r²SCAN) used 3.3 vCPU-minutes.", "Of these, the runs added for the analysis of the Fermi level (methods run: r²SCAN) used 3.3 vCPU-minutes.", "A calculation may also rest on runs that weren't added for it."]}}